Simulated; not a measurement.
{"formula": "BaCuAl", "space_group": "P4/nmm", "property": "electric field gradients and quadrupole couplings", "method": {"name": "r²SCAN+rVV10", "program": "dft", "known_error": "In our tests on 74 crystals, none a known magnet or with a U, 83 quadrupole couplings lay typically 10% from the measured ones, but small ones can be far off, and in four salts with nearly degenerate d orbitals Fe's Mössbauer splittings were mostly 1.6 to 3 times too large."}, "notes": ["The gradients are for atoms at rest. Vzz is the tensor's principal value of largest size. A coupling is the size of eQVzz/h, for the isotope's tabulated quadrupole moment Q (Stone, IAEA, INDC(NDS)-0833, 2021).", "The gradients are those of the magnetic state, whose order, uneven filling of the orbitals or slight distortion can give a site a gradient or an asymmetry that the structure's symmetry forbids. Where it makes a site's atoms differ, the largest is given. An NQR line leaves out the hyperfine field of that order, which would split it."], "caution": "Some of these results are doubtful; see the notes after them.", "values": {"sites": {"Ba": {"Vzz_1e21_V_per_m2": -2.37, "asymmetry": 0.0, "isotope": "137Ba", "quadrupole_coupling_size_MHz": 13.5, "highest_NQR_line_MHz": 6.75}, "Cu": {"Vzz_1e21_V_per_m2": 1.79, "asymmetry": 0.0, "Vzz_axis": "along c", "isotope": "63Cu", "quadrupole_coupling_size_MHz": 9.52, "highest_NQR_line_MHz": 4.76}, "Al": {"Vzz_1e21_V_per_m2": -0.69, "asymmetry": 0.0, "isotope": "27Al", "quadrupole_coupling_size_MHz": 2.46, "highest_NQR_line_MHz": 0.738}}}, "structure": {"origin_choice": 2, "cell": {"a": 4.201, "c": 9.759}, "sites": [["Ba", "2c", 0.25, 0.25, 0.2987], ["Cu", "2c", 0.25, 0.25, 0.8671], ["Al", "2a", 0.75, 0.25, 0]], "relaxed_in": "r²SCAN+rVV10", "starting_structure": "a calculated one from the Alexandria database"}, "ground_state": {"method": "r²SCAN+rVV10", "program": "dft", "energy_above_hull_meV_per_atom": 56, "magnetic_order": "ferromagnetic", "kind_of_order_is_decided_in_this_method": false}, "notes_on_the_results": {"notes": ["By Löwdin's projections, Cu's d orbitals hold 9.72 electrons, and dxy + dx²−y² − (dxz + dyz)/2 − dz² is −0.04, with z along the axis of Vzz. These counts move charge from anions to cations, so they compare only between sites with like neighbours, and to about 0.03 electron. A positive imbalance makes Vzz more positive, but uneven p orbitals, which aren't counted, often outweigh it.", "At Ba and Al, a coarser mesh of k-points may change the gradient by up to a quarter, or by 0.04 × 10²¹ V/m² where it is small.", "The remaining notes are on the crystal's structure and ground state.", "The magnetic order is undecided, since no order with opposed spins was tried. DFT often gives a metal weak moments that the real one lacks, so this one's may not be real."]}, "run_times": {"this_property": ["r²SCAN+rVV10 single point with electric field gradients, 2 runs (6 atoms, spin-polarised): 34 s (1,152 k-points) and 45 s (2,352 k-points) on 16 vCPUs (AMD EPYC).", "r²SCAN+rVV10 single point (6 atoms, 576 k-points, spin-polarised): 66 s on 4 vCPUs (AMD EPYC).", "Together these used 25 vCPU-minutes."]}}